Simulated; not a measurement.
{"formula": "LiMg2Tl", "space_group": "Fm-3m", "property": "optical response and colour of a metal", "method": {"name": "r²SCAN", "program": "dft", "known_error": "In our tests on 21 metals, its reflectance near 633 nm missed the measured one by 4 percentage points in the median, but by 19 to 28 in copper, TiN and AuAl₂, and in an earlier test by 38 in VN."}, "notes": ["The spectrum is that of independent particles, without local fields or spin–orbit coupling. The free electrons' damping isn't calculated, but taken as 0.1 eV. The transitions between bands are smeared by 0.1 eV, and their lifetimes, which would smooth peaks and dips, are left out.", "A reflectance is a flat surface's at normal incidence, and the colour is that of its mirror reflection in daylight. They and ε are means over polarisations. The film is free-standing and has that mean ε, and the sunlight is AM1.5G. The sphere is far smaller than the wavelength, and a value for a range is a mean over photon energy.", "The lowest plasmon is taken as the first energy at which ε₁ rises through zero with an ε₂ under 2, or under 5 if that zero is sharp. The strongest peak of energy loss can lie far higher. Over 8 eV ε₁ often grazes zero, so the plasmon can be many eV wide, and another zero could have counted. Its energy hasn't been tested against measurement.", "The remaining notes are on the crystal's structure and ground state.", "A real form can lie above another if it is made at high pressure or temperature. DFT can also misrank two forms, as r²SCAN puts rutile above anatase, and hcp Co above bcc."], "structure": {"cell": {"a": 6.909}, "sites": [["Li", "4a", 0, 0, 0], ["Mg", "8c", 0.25, 0.25, 0.25], ["Tl", "4b", 0.5, 0.5, 0.5]], "relaxed_in": "r²SCAN", "starting_structure": "a measured one from the Crystallography Open Database"}, "values": {"unscreened_plasma_energy_of_free_electrons_eV": 4.07, "lowest_plasmon_eV": 10.85, "interband_onset_eV": null, "reflectance_percent": {"450 nm": 79, "550 nm": 77, "633 nm": 69, "650 nm": 68}, "permittivity_at_633_nm": {"ε1": 2.7, "ε2": 60}, "interband_ε2": {"0.5 eV": 21, "0.75 eV": 4.1, "1 eV": 30, "1.25 eV": 36, "1.5 eV": 38, "2 eV": 60, "3 eV": 12, "5 eV": 1.8}, "colour_CIELAB": {"L*": 89, "a*": -2, "b*": -3, "C*": 4}, "sunlight_absorbed_by_an_opaque_piece_percent": 34, "daylight_through_a_10_nm_film_percent": 6, "absorption_of_a_small_sphere_in_water_um2_per_um3": {"400 to 700 nm": 6.0, "700 to 1350 nm": 2.4}, "mean_interband_ε2_from_800_to_2500_nm": 25}, "ground_state": {"method": "r²SCAN", "program": "dft", "energy_above_hull_meV_per_atom": 13, "magnetic_order": "none"}, "notes_on_the_results": {"notes": ["The mean ε₁ first rises through zero at 0.71 eV, but with an ε₂ of 9.5 that is too damped to count as a plasmon. The lowest zero that is sharp, or has little loss, is the plasmon at 10.85 eV.", "Up to 8 eV, the mean ε₂ of the transitions between bands has a local peak of 60 at 2.0 eV. It is already over 1 at 0.3 eV, the lowest energy that is looked at, so no onset is given. A clear window, in which it stays under 1 just above the plasmon, is looked for only where the plasmon lies under 5 eV.", "Between 0.5 and 5 eV, a small sphere of it in water absorbs with its most prominent peak at 0.70 eV, where its cross-section for each volume is 7.2 μm² per μm³ and ε is −1.5 + 10i. By 5 eV that cross-section has risen further, to 127. The sphere's plasmon needs ε₁ near −3.5 and a small ε₂.", "The remaining notes are on the crystal's structure and ground state.", "Another structure of this formula, one from Alexandria in space group Cmcm, lies 7 meV per atom below the crystal."]}, "run_times": {"this_property": ["r²SCAN single point with independent-particle optics (4 atoms, 9×9×9 k-mesh, 25 empty bands): 24 s on 4 vCPUs (AMD EPYC)."]}}